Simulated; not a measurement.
{"formula": "PbTi(BO3)2", "space_group": "R-3", "property": "refractive index and optical absorption", "method": {"name": "r²SCAN by independent particles, moved to HSE06's gap, without excitons, local fields, phonons or spin–orbit coupling", "program": "dft", "known_error": "In our tests on 54 crystals with direct gaps over 1.2 eV, it missed the refractive index measured below the gap by 3% on average, while Abbe numbers were about a quarter too high, and absorption near the edge was often only half the measured."}, "notes": ["If p, d or f levels of Pb form a band edge, spin–orbit coupling mixes them, which can brighten a weak or forbidden transition, though not one that parity forbids.", "The onsets share the error of HSE06's gap. In our tests on 25 oxides of early transition metals to which it gave 2 to 4 eV, HSE06 missed the measured gap, mostly an edge of absorption, by 0.4 eV on average, and was usually too wide.", "The remaining notes are on the crystal's structure and ground state.", "The gap in r²SCAN is typically 20 to 30% too narrow, by our tests."], "structure": {"cell": {"a": 4.936, "c": 16.221}, "sites": [["Pb", "3a", 0, 0, 0], ["Ti", "3b", 0, 0, 0.5], ["B", "6c", 0, 0, 0.2349], ["O", "18f", 0.0262, 0.432, 0.9039]], "relaxed_in": "r²SCAN", "starting_structure": "a calculated one, made by putting other elements into a structure from the Materials Project or the Crystallography Open Database and relaxing it with the learned potential PET-OMat"}, "values": {"refractive_index_at_long_wavelengths": 2.07, "electronic_permittivity": 4.3, "refractive_index_at_589_nm": 2.14, "refractive_index_at_589_nm_by_polarisation": {"across c": 2.17, "along c": 2.08}, "birefringence_at_long_wavelengths": 0.082, "birefringence_at_589_nm": 0.084, "abbe_number": 21, "onset_of_direct_absorption_at_1_per_μm_eV": 4.17, "onset_above_band_gap_eV": 0.2, "onset_of_direct_absorption_at_10_per_μm_eV": 4.25, "direct_absorption_at_589_nm_per_μm": 0, "efficiency_of_an_ideal_solar_cell_0.5_μm_thick_by_direct_absorption_percent": 0.0}, "ground_state": {"method": "r²SCAN", "program": "dft", "energy_above_hull_meV_per_atom": 12, "magnetic_order": "none"}, "notes_on_the_results": {"notes": ["Every transition is moved up by 1.19 eV, which makes the least direct gap 4.06 eV, as in HSE06. The band gap in HSE06 is 3.97 eV, and without phonons nothing is absorbed between the two.", "The transition across r²SCAN's least direct gap, at Γ, is forbidden or nearly so: its Kane energy 2|p|²/m is under 0.01 eV. The first transition at that point whose mean Kane energy is 1 eV or more lies 1.17 eV higher.", "The polarisations' onsets lie close together: their spread, from where one reaches 1 per μm to where all do, is 0.03 eV.", "Up to 11 eV, the mean ε₂, smoothed by 0.1 eV, has 5 peaks, of which the lowest in energy and the most prominent are 3.3 at 4.5 eV, 4.5 at 5.7 eV, 6.2 at 7.7 eV and 5.7 at 8.9 eV.", "Spin–orbit coupling, which is left out, narrows the band gap by 0.06 eV, but hardly changes the least direct one."]}, "run_times": {"this_property": ["HSE06 single point with band energies (10 atoms, 98 k-points, bands at 3 k-points): 16 s on 16 vCPUs (AMD EPYC).", "r²SCAN single point with independent-particle optics (10 atoms, 196 k-points, 66 bands, k·p interpolation between the k-points): 22 s on 4 vCPUs (Intel Xeon 6975P-C).", "r²SCAN single point with independent-particle optics (10 atoms, 196 k-points, 1 k-point for the optics, 21 empty bands): 11 s on 4 vCPUs (Intel Xeon Platinum 8488C).", "Together these used 6.5 vCPU-minutes."]}}